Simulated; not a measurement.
{"formula": "BaRhB", "space_group": "P4/nmm", "property": "one free layer's structure and bands, and the energy to peel it off the crystal", "method": {"name": "r²SCAN+rVV10", "program": "dft", "known_error": "Layers with moments or a Hubbard U are all but untested against measurement, and in our tests of r²SCAN+rVV10 on others its exfoliation energies lay within the wide scatter of measurements for three crystals and 35% under the one measurement for a fourth, and of gapless layers only graphene has been compared, whose work function it put 0.3 eV too low."}, "notes": ["The layer's values leave out spin–orbit coupling.", "The free layer keeps the order of spins that it has within the crystal, and no other was tried.", "r²SCAN can give a metal moments that the real one lacks, so the layer's may be false, and so may the bands that it has with them.", "The layer was relaxed with about 14 Å of vacuum between its images, keeping its symmetry, and wasn't tested for distortions or unstable vibrations. Its cell is converged to about 0.3% by its stress, with any steps made between relaxations in fixed cells.", "The space group and the ground state are the bulk crystal's, as are the sizes of the errors in the later notes, though their warnings about the method hold for the layer too."], "caution": "Some of these results are doubtful; see the notes after them.", "structure": {"free_layer": {"layer_group_in_its_standard_setting": "p4/nmm", "cell": {"a": 3.898, "b": 3.898, "gamma": 90.0}, "columns": ["element", "x", "y", "height_Å", "moment_within_its_sphere_μB"], "atoms": [["Ba", 0.5, 0.5, -2.693, -0.1], ["Ba", 0.0, 0.0, 2.693, 0.1], ["Rh", 0.0, 0.5, 0.0, 0.0], ["Rh", 0.5, 0.0, 0.0, 0.0], ["B", 0.0, 0.0, -0.842, 0.02], ["B", 0.5, 0.5, 0.842, -0.02]], "relaxed_in": "r²SCAN+rVV10"}, "bulk_crystal": {"origin_choice": 2, "cell": {"a": 3.906, "c": 9.63}, "sites": [["Ba", "2c", 0.25, 0.25, 0.2851], ["Rh", "2a", 0.75, 0.25, 0], ["B", "2c", 0.25, 0.25, 0.9156]], "relaxed_in": "r²SCAN+rVV10", "starting_structure": "a calculated one from the Alexandria database"}}, "values": {"exfoliation_energy_meV_per_Å2": 44.7, "exfoliation_energy_meV_per_atom": 114, "layer_band_gap_eV": 0.0, "layer_work_function_eV": 2.79, "layer_magnetic_order": "antiferromagnetic", "layer_thickness_between_outermost_nuclei_Å": 5.39, "layer_strain_when_freed_percent": -0.2, "layer_spacing_in_the_crystal_Å": 9.63, "shortest_contact_between_layers_Å": 4.98}, "ground_state": {"method": "r²SCAN+rVV10", "program": "dft", "energy_above_hull_meV_per_atom": 7, "magnetic_order": "antiferromagnetic"}, "notes_on_the_results": {"notes": ["Those differ slightly, which adds to the error of any difference between the runs, and can by itself fail a check.", "The layer's bands touch or nearly do, so in this method any gap is under 0.05 eV.", "The shortest contact between the crystal's layers is Ba–Ba, which may be partly a chemical bond, unlike those in the van der Waals crystals of our tests.", "The remaining notes are on the crystal's structure and ground state.", "Only some starts reach its moments, and DFT often gives such a metal moments that the real one lacks, so this one's may not be real."]}, "run_times": {"this_property": ["r²SCAN+rVV10 single point, 2 runs (6 atoms, 1,372 k-points, spin-polarised): 16 to 48 s each on 16 vCPUs (AMD EPYC).", "r²SCAN+rVV10 single point, 2 runs (6 atoms, 196 k-points, spin-polarised, cell with vacuum): 89 s to 1.7 min each on 4 vCPUs (AMD EPYC).", "r²SCAN+rVV10 relaxation in a fixed cell, 3 runs (6 atoms, 196 k-points, spin-polarised, cell with vacuum): from 68 s (3 steps) to 81 s (5 steps) on 16 vCPUs (AMD EPYC), summing to 3.8 min.", "r²SCAN+rVV10 single point with band energies (6 atoms, 196 k-points, bands at 111 k-points, spin-polarised, cell with vacuum): 41 s on 16 vCPUs (AMD EPYC).", "Together these used 1.7 vCPU-hours."]}}